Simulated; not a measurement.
{"formula": "HoNiBi", "space_group": "F-43m", "property": "dielectric response", "method": {"name": "r²SCAN perturbation theory, at 0 K", "program": "our DFT code", "known_error": "In our tests of r²SCAN on salts of Pb or Bi, without spin–orbit coupling, the static permittivity was typically 17% from the measured one and up to 68% (12 crystals), and the electronic permittivity was typically 26% too low where it was over 10 (6 crystals), but no tested crystal had 4f in the core."}, "notes": ["The indices and the reflectance, at normal incidence, hold well below the gap and above the vibrations, and the polarisability is by Clausius and Mossotti's relation.", "The listed frequencies are harmonic, at Γ and transverse, with each degenerate set given once. Stability away from Γ wasn't calculated.", "The static permittivity is for a cell that keeps its shape, so it leaves out any part from a piezoelectric strain.", "The remaining notes are on the crystal's structure and ground state.", "Ho is calculated as trivalent, with its 4f electrons held in the core, so their moment and levels are left out. Its PAW file is pslibrary's, regenerated with an added f projector that was set by agreement with VASP.", "Without spin–orbit coupling, the gap in r²SCAN of a compound of Pb, Bi or Po can be far wider than the real one, as it is in PbTe and Bi₂Te₃.", "The ground state's values with spin–orbit coupling are our DFT code's without it, plus the changes that VASP finds in r²SCAN, since our DFT code can't add it with our PAW files that hold 4f electrons in the core."], "caution": "Some of these results are doubtful; see the notes after them.", "values": {"static_permittivity": 22.7, "electronic_permittivity": 19.9, "ionic_permittivity": 2.86, "refractive_index": 4.46, "principal_refractive_indices": [4.456, 4.456, 4.456], "birefringence": 0.0, "reflectance_below_the_gap": 0.401, "electronic_polarisability_Å3_per_formula_unit": 13.5, "static_permittivity_tensor": [[22.7, 0, 0], [0, 22.7, 0], [0, 0, 22.7]], "electronic_permittivity_tensor": [[19.9, 0, 0], [0, 19.9, 0], [0, 0, 19.9]], "born_charges_e": [{"site": "Ho", "mean": 2.08}, {"site": "Ni", "mean": -2.14}, {"site": "Bi", "mean": 0.06}], "infrared_active_frequencies_cm-1": [134, 168], "permittivity_that_each_adds": [0.24, 2.62], "other_optical_frequencies_cm-1": [], "highest_polar_longitudinal_frequency_cm-1": 179}, "structure": {"cell": {"a": 6.407}, "sites": [["Ho", "4a", 0, 0, 0], ["Ni", "4c", 0.25, 0.25, 0.25], ["Bi", "4b", 0.5, 0.5, 0.5]], "relaxed_in": "r²SCAN", "starting_structure": "a calculated one from the Materials Project"}, "ground_state": {"method": "r²SCAN", "program": "our DFT code", "energy_above_hull_meV_per_atom": 0, "magnetic_order_without_4f_moments": "none"}, "notes_on_the_results": {"notes": ["The k-mesh may be coarse for the vibrations. It wasn't refined further, since a small error in their forces would change the static permittivity by under 4%.", "The least direct gap is only 0.81 eV in r²SCAN, whose gaps are usually too narrow, and spin–orbit coupling is left out, so the electronic permittivity and the figures that follow from it may be far off.", "Of the 2.86 that the ions add to the mean permittivity, 2.62 comes from the vibration at 168 cm⁻¹ (kinetic energy 85% Ni and 12% Ho) and 0.24 from that at 134 cm⁻¹ (50% Ho and 48% Bi). The polar vibrations' mean frequency, weighted by what each adds and taken over inverse squares, is 164 cm⁻¹.", "The lowest optical vibration's kinetic energy is 50% Ho and 48% Bi, and the highest one's 85% Ni and 12% Ho.", "The remaining notes are on the crystal's structure and ground state.", "The ground state's band edges weren't searched for again with spin–orbit coupling, so its gap with that may be too wide."]}, "run_times": {"this_property": ["Our DFT code, r²SCAN DFPT Γ-point phonons, permittivity and Born charges with their ground state (3 atoms, 7×7×7 k-mesh, 10×10×10 non-uniform k-mesh for the field's response in a reduced basis): 1.9 min on 4 vCPUs (AMD EPYC)."]}}